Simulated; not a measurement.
{"formula": "GaN", "space_group": "P6_3mc", "property": "point defect", "of": {"defect": "Se on N's site"}, "method": {"name": "DD-RSH-CAM supercell at one k-point, with the atoms relaxed from where r²SCAN left them after a search in PBEsol, and corrected for its size, with r²SCAN's changes of energy in a larger supercell of 140 atoms", "program": "VASP 6.6.1, with our DFT code for the band gap and the permittivities, and pydefect 0.10.1 for the correction", "known_error": "This sort of defect wasn't checked systematically, but donors' levels deeper than 0.1 eV were 0.4 eV from measured ones on average, and anion vacancies' 0.2 eV; those tests had no larger supercell and no relaxation in the hybrid. This method failed a later check on impurities of many sorts, though it would have passed without the cases in Ge. It missed 6 of 24 measured levels, and we allowed at most a fifth. With each missed one put at a band edge, it was off by 19% of the gap on average, and a guess of mid-gap by 28%. That leaves out 82 more, which it hadn't settled or hadn't been run for. Of the 17 in hosts other than Ge it missed 3, and was off by 14%, against that guess's 25%."}, "notes": ["Charges from +1 to −1 were calculated, in a supercell of 72 atoms whose images lie 9.5 Å apart. There, at one mean-value k-point, away from Γ, VASP relaxed ten defect structures with PBEsol, and then, with r²SCAN, the best at each charge that the defect held. A relaxation stops, often at its first step in the second functional, once it is predicted to gain under 4 meV more in the first or 8 meV in the second, and that gain is counted. One that runs out of steps may have up to 50 meV left. The size correction (after Kumagai and Oba) uses a static permittivity of 9.6 to 10.6 by axis.", "Only the nearest neighbours are listed, so longer bonds may be left out.", "A shallow level's depth isn't the hybrid's own, since the model takes its mass and permittivity from the study in r²SCAN.", "The remaining notes are on the crystal's structure and ground state.", "The gap in r²SCAN is typically 20 to 30% too narrow, by our tests."], "caution": "Some of these results are doubtful; see the notes after them.", "values": {"host_band_gap_eV": 3.63, "stable_charges": [1, 0], "further_charges_may_be_stable": true, "transition_levels": [{"charges": "+1/0", "above_valence_band_eV": 3.6, "below_conduction_band_eV": 0.03, "kind": "shallow donor"}]}, "structure": {"cell": {"a": 3.183, "c": 5.183}, "sites": [["Ga", "2b", "1/3", "2/3", 0], ["N", "2b", "1/3", "2/3", 0.3768]], "relaxed_in": "r²SCAN", "starting_structure": "a calculated one from the Materials Project"}, "ground_state": {"method": "r²SCAN", "program": "our DFT code", "energy_above_hull_meV_per_atom": 0, "magnetic_order": "none"}, "notes_on_the_results": {"notes": ["VASP then relaxed the perfect cell and two of the defect's structures in DD-RSH-CAM, on the same lattice. The perfect cell's atoms hardly moved. The valence-band top is the perfect cell's highest level, moved by r²SCAN's step from its k-point to the true top, and the gap of 3.6 eV is DD-RSH-CAM's by our DFT code. DD-RSH-CAM's share of exact exchange falls from 100% at short range to 18% at long range, which is the inverse of the crystal's electronic permittivity, and is half way between at 0.3 Å.", "With r²SCAN, VASP also relaxed the states that are stable or nearly so in a larger supercell, of 140 atoms whose images lie 12.2 Å apart, and corrected them likewise. That changed their energies by −0.26 eV at +1. DD-RSH-CAM wasn't run in that cell, and its energies at those charges are given the same changes.", "As the Fermi level rises through the gap, the defect's charge goes from +1 to 0. (+1/0) is shallow: no deeper state of its electron was found, and a hydrogen-like model with a calculated band mass of 0.19 free-electron masses binds it by roughly 0.027 eV. No negative state was found to be stable in the gap.", "Counting from the valence-band top, the study from r²SCAN's energies, in HSE06's gap of 3.2 eV, has (+1/0) shallow, about 0.027 eV from the conduction-band bottom by a hydrogen-like model.", "At a charge of +1, it has 4 Ga at 2.30 to 2.33 Å, where N had 4 Ga at 1.95 Å.", "In DD-RSH-CAM some of the charge is in a band at a charge of 0, so that state is left out.", "The defect's own relaxation in DD-RSH-CAM gained 0.01 eV at +1.", "At a charge of −1 the extra electrons spread widely from each of the search's usual starting structures that settled in PBEsol, whose conduction band lies too low. So three distorted starting structures were relaxed again at a k-point where that band lies 1.28 eV higher. None gave a settled structure with those electrons localised in the gap. A DX centre isn't ruled out.", "These further numbers aren't settled. A state at a charge of 0 isn't counted, since some of the charge is in a band. If it is counted, then by DD-RSH-CAM's own states, at +1 and 0, (+1/0) lies 0.95 eV inside the conduction band. The energy of so spread an electron depends on the cell. At its one k-point, the perfect crystal's lowest empty level lies 1.26 eV above the conduction-band bottom, and the electron gains up to 0.35 eV by exchange with itself.", "The functionals r²SCAN, HSE06 and DD-RSH-CAM agree that this defect can turn positive (a donor level), and that it is stable at a charge of +1 and 0. A level counts here however deep it is, and needn't dope the crystal. Further charges may be stable in each. The one level that can be compared is (+1/0): r²SCAN, HSE06 and DD-RSH-CAM make it shallow by the same hydrogen-like model, and differ by under 1% of the gap. These results aren't independent: each hybrid starts from r²SCAN's structures and spins and tries no other charge, and r²SCAN takes HSE06's band edges."]}, "run_times": {"this_property": ["Our DFT code, r²SCAN DFPT permittivity and Born charges with their ground state (4 atoms, 486 k-points, further k-points of its own for the field's response): 12 s on 4 vCPUs (Intel Xeon).", "Our DFT code, RPA@r²SCAN dielectric matrix at one q-point with its ground state (4 atoms, 18 k-points, 408 empty bands, 150 eV screening cutoff): 4 s on 4 vCPUs (AMD EPYC).", "Our DFT code, DD-RSH-CAM single point (4 atoms, 245 k-points): 9 s on 16 vCPUs (AMD EPYC).", "Our DFT code, r²SCAN single point (4 atoms, 245 k-points): 5 s on 4 vCPUs (AMD EPYC).", "Our DFT code, HSE06 single point (4 atoms, 245 k-points): 9 s on 16 vCPUs (AMD EPYC).", "Our DFT code, r²SCAN single point with band energies (4 atoms, 486 k-points, bands at 4 k-points): 3 s on 4 vCPUs (AMD EPYC).", "Our DFT code, r²SCAN DFPT Γ-point phonons, permittivity and Born charges with their ground state (4 atoms, 486 k-points, further k-points of its own for the field's response): 17 s on 4 vCPUs (AMD EPYC).", "pydefect, finite-size charge corrections, 11 runs: 2 to 4 s each on 4 vCPUs, summing to 33 s.", "Its runs, timed or not, include those on the perfect crystal, and the semilocal search for the defect's structures."]}}